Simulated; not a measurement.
{"formula": "HfTiRu", "space_group": "Amm2", "property": "relaxed structure and formation energy", "method": {"name": "r²SCAN", "program": "dft", "known_error": "On alloys and other crystals with few anions or none in our tests, it missed measured formation enthalpies by 0.05 eV per atom and volumes by 1.5% on average. Its competing phases and elements may have used any of our builds. Put on one zero, their energies agreed within 0.13 meV per atom in nine of ten, but about one magnetic run in fifty ended in another state."}, "notes": ["A learned potential took the relaxation's first steps, and DFT finished it. No distortion of lower symmetry was looked for, except any that an order of spins or orbitals brings, so the crystal may be unstable against one.", "The values with spin–orbit coupling rest on a further run, with no atom moved. All the others leave it out.", "The hull is built from a list of measured and predicted phases of these elements, in the same method. Most of those were relaxed by a learned potential and then loosely by DFT, which in a few left the potential's cell as it was.", "In our tests the cohesive energies of 22 transition metals missed by 0.4 eV per atom on average, and a compound carries its elements' errors in proportion.", "The states at the Fermi level are averaged over about 0.1 eV.", "A label such as Hf1 counts that element's sites, in the structure's order.", "The formation energy is relative to hcp Hf, ω-Ti (lower in r²SCAN than its usual form) and hcp Ru.", "Our list of phases has no other structure of this formula, so none was compared."], "values": {"formation_energy_eV_per_atom": -0.532, "energy_above_hull_meV_per_atom": 48, "cohesive_energy_eV_per_atom": 6.31, "band_gap_eV": 0.0, "states_at_fermi_level_per_eV_per_atom": 0.7, "unenhanced_sommerfeld_coefficient_mJ_per_K2_per_mol_of_atoms": 1.64, "density_g_per_cm3": 10.75, "volume_Å3_per_atom": 16.85, "magnetic_order": "none", "formation_energy_with_spin_orbit_eV_per_atom": -0.538, "band_gap_with_spin_orbit_eV": 0.0, "states_at_fermi_level_with_spin_orbit_per_eV_per_atom": 0.7, "dimensions_of_bonding": 3, "is_polar": true, "nearest_neighbours_Å": {"Ti–Ru": 2.56, "Hf–Ru": 2.74}, "neighbours": {"Hf1": "4 Ru (2 at 2.76 and 2 at 3.36 Å), 6 Ti (4 at 2.83 and 2 at 2.97 Å) and 4 Hf at 3.19 Å", "Hf2": "6 Ru (2 at 2.74 and 4 at 2.80 Å), 4 Ti (2 at 3.11 and 2 at 3.16 Å) and 4 Hf at 3.19 Å", "Ti1": "6 Ru (2 at 2.67 and 4 at 2.80 Å), 4 Hf (2 at 2.97 and 2 at 3.16 Å) and 4 Ti (2 at 3.08 and 2 at 3.19 Å)", "Ti2": "2 Ru at 2.56 Å (77° apart), 6 Hf (4 at 2.83 and 2 at 3.11 Å) and 4 Ti (2 at 3.08 and 2 at 3.19 Å)", "Ru1": "2 Ti at 2.67 Å, 6 Hf (2 at 2.76 and 4 at 2.80 Å) and 4 Ru (2 at 3.17 and 2 at 3.19 Å)", "Ru2": "6 Ti (2 at 2.56 and 4 at 2.80 Å), 4 Hf (2 at 2.74 and 2 at 3.36 Å) and 4 Ru (2 at 3.17 and 2 at 3.19 Å)"}, "lowest_mixture_of_other_formulas": [{"formula": "HfRu", "space_group": "Pm-3m", "share_of_atoms": 0.476, "formation_energy_eV_per_atom": -0.864, "structure_is_from": "the Materials Project"}, {"formula": "HfTi2", "space_group": "P6/mmm", "share_of_atoms": 0.286, "formation_energy_eV_per_atom": -0.017, "structure_is_from": "OQMD"}, {"formula": "Ti3Ru2", "space_group": "I4/mmm", "share_of_atoms": 0.238, "formation_energy_eV_per_atom": -0.688, "structure_is_from": "our own calculations"}], "energy_above_that_mixture_meV_per_atom": 48}, "structure": {"cell": {"a": 4.597, "b": 3.194, "c": 13.773}, "sites": [["Hf", "2a", 0, 0, 0], ["Hf", "2b", 0.5, 0, 0.1607], ["Ti", "2a", 0, 0, 0.3184], ["Ti", "2b", 0.5, 0, 0.4673], ["Ru", "2a", 0, 0, 0.6632], ["Ru", "2b", 0.5, 0, 0.8221]], "relaxed_in": "r²SCAN", "before_relaxation": {"source": "a calculated one from the Alexandria database", "space_group": "Amm2", "cell": {"a": 4.617, "b": 3.197, "c": 13.802}, "sites": [["Hf", "2a", 0, 0, 0], ["Hf", "2b", 0.5, 0, 0.1628], ["Ti", "2a", 0, 0, 0.3201], ["Ti", "2b", 0.5, 0, 0.4716], ["Ru", "2a", 0, 0, 0.6645], ["Ru", "2b", 0.5, 0, 0.8244]]}}, "notes_on_the_results": {"notes": ["No lower state came from starting with parallel or opposed spins."]}, "run_times": {"relaxation_and_ground_state": ["The learned potential PET-MAD, first guess at the structure, which DFT may not use (6 atoms): 11 s on 4 vCPUs (Intel Xeon).", "r²SCAN single point, 10 runs: from 13 s (6 atoms, 360 k-points, light settings) to 78 s (12 atoms, 200 k-points, spin-polarised, light settings) on 4 vCPUs, summing to 5.2 min.", "r²SCAN single point, 2 runs (12 atoms, 200 k-points, spin-polarised, light settings): 19 to 23 s each on 16 vCPUs (AMD EPYC).", "r²SCAN relaxation (6 atoms, 360 k-points, 6 steps): 28 s on 4 vCPUs (Intel Xeon).", "r²SCAN single point with band energies (6 atoms, 450 k-points, bands at 374 k-points): 15 s on 16 vCPUs (Intel Xeon).", "r²SCAN single point with density of states (6 atoms, 288 k-points, 2,304-point k-mesh for the density of states): 28 s on 4 vCPUs (Intel Xeon).", "r²SCAN+SOC single point with density of states (6 atoms, 288 k-points, 2,304-point k-mesh for the density of states): 34 s on 16 vCPUs (AMD EPYC).", "Together these used 49 vCPU-minutes."]}}